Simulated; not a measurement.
{"formula": "MnSn(BO3)2", "space_group": "R-3", "property": "Mössbauer parameters", "of": {"nucleus": "119Sn"}, "method": {"name": "r²SCAN", "program": "dft", "known_error": "In our tests its isomer shifts missed 27 measured ones by 0.12 mm/s on average, and its splittings were typically a quarter off, and too large for tin(II)."}, "notes": ["The parameters are for atoms at rest. They are calculated without the U, on the structure and in the magnetic order that r²SCAN+U gave. The splitting has the sign of eQVzz, for the excited nucleus's tabulated quadrupole moment Q of −132 mb (Stone, IAEA, INDC(NDS)-0833, 2021).", "The hyperfine field rests on the calculated magnetic order, leaves out its orbital and dipolar parts, and isn't given as a value. At Sb in Pd₂MnSb it was 15% too large (Phys. Rev. C 13, OSTI 7362589).", "The isomer shift is against CaSnO₃ or SnO₂, from the density at the nucleus by a straight line that is fitted to measured shifts. How well it ranks similar crystals hasn't been tested.", "Spin–orbit coupling is left out, which can move the gradients at and beside Sn. In our tests it moved some heavy elements' by next to nothing, and Bi's in Bi₂Se₃ by over half.", "The gradients are those of the magnetic state, whose order, uneven filling of the orbitals or slight distortion can give a site a gradient or an asymmetry that the structure's symmetry forbids.", "The remaining notes are on the crystal's structure and ground state.", "In our tests on oxides of divalent Mn or Ni, the gap in r²SCAN with a U was mostly too narrow, by up to 1.8 eV.", "r²SCAN+U can choose the wrong magnetic order, or give one to a crystal that really has none."], "structure": {"cell": {"a": 4.783, "c": 15.339}, "sites": [["Mn", "3a", 0, 0, 0], ["Sn", "3b", 0, 0, 0.5], ["B", "6c", 0, 0, 0.2449], ["O", "18f", 0.0132, 0.2942, 0.2459]], "relaxed_in": "r²SCAN+U (U = 1.7 eV on Mn)", "starting_structure": "a measured one from the Crystallography Open Database"}, "values": {"sites": {"Sn": {"isomer_shift_mm_per_s": 0.04, "quadrupole_splitting_mm_per_s": 0.14, "Vzz_1e21_V_per_m2": -1.69, "asymmetry": 0.0, "Vzz_axis": "along c", "contact_hyperfine_field_T": null}}}, "ground_state": {"method": "r²SCAN+U", "program": "dft", "energy_above_hull_meV_per_atom": 0, "magnetic_order": "antiferromagnetic"}, "notes_on_the_results": {"notes": ["At Sn the calculation gives a contact hyperfine field of size 5.3 T.", "By Löwdin's projections, Sn's valence shell holds 0.80 s and 1.39 p electrons, of which the p orbital along the axis of Vzz holds 0.48 electrons, and the two across it 0.45 each on average. These counts move charge from anions to cations, so they compare only between sites with like neighbours, and to about 0.03 electron. So small an imbalance says little about the gradient. In a few test crystals an s electron was worth about +3.6 mm/s of shift, and a p electron −0.4."]}, "run_times": {"this_property": ["r²SCAN single point, 3 runs (20 atoms, spin-polarised): from 17 s (48 k-points) to 34 s (200 k-points) on 16 vCPUs, summing to 80 s.", "r²SCAN single point with electric field gradients (20 atoms, 200 k-points, spin-polarised): 23 s on 16 vCPUs (AMD EPYC).", "Together these used 27 vCPU-minutes."]}}